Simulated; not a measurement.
{"formula": "ScAm(BO3)2", "space_group": "R-3", "property": "refractive index and optical absorption", "method": {"name": "r²SCAN by independent particles, moved to HSE06's gap, without excitons, local fields, phonons or spin–orbit coupling", "program": "dft", "known_error": "We have no test on magnets, and in our tests on 54 other crystals with direct gaps over 1.2 eV, it missed the refractive index measured below the gap by 3% on average."}, "notes": ["Spin–orbit coupling, which is left out, splits a partly filled f shell, and may change the gap and this spectrum markedly.", "The onsets share the error of HSE06's gap. We have no test on such magnets, and in our tests on four magnetic dioxides of actinides HSE06 missed the measured gap by 0.3 eV on average.", "Coordinates of k are in the reciprocal axes of the conventional cell.", "The remaining notes are on the crystal's structure and ground state.", "Nearly all the compounds of Am from which the hull is built are copies of like elements' compounds, so a missing competing phase is likelier than usual.", "A partly filled 5f shell has several states in r²SCAN, and a calculation can end in one that is up to 0.1 eV per atom above the lowest, with another gap and another ranking of the magnetic orders. In our tests against measurement, r²SCAN bound trivalent americium too weakly, by about 0.8 eV for each Am atom, and tetravalent by 0.4. So it can make americium divalent where it really isn't.", "The ground state's moments on americium are the spins alone, without the orbital moments that spin–orbit coupling brings. In trivalent americium, the usual kind, the orbital moment cancels the spin, so americium may really have no moment.", "r²SCAN puts the filled 5f levels of americium too high and the empty ones too low, so the real gap may be much wider than r²SCAN's, as it was by 1.5 to 2 eV in our tests of three dioxides.", "With spin–orbit coupling a gap in r²SCAN is usually too narrow, so it needn't be nearer the real one than the gap without.", "r²SCAN can choose the wrong magnetic order, or give one to a crystal that really has none."], "caution": "Some of these results are doubtful; see the notes after them.", "values": {"refractive_index_at_long_wavelengths": 1.8, "electronic_permittivity": 3.24, "refractive_index_at_589_nm": 1.82, "refractive_index_at_589_nm_by_polarisation": {"across c": 1.84, "along c": 1.78}, "birefringence_at_long_wavelengths": 0.063, "birefringence_at_589_nm": 0.07, "abbe_number": 44, "onset_of_direct_absorption_at_1_per_μm_eV": 3.29, "onset_above_band_gap_eV": 0.15, "onset_of_direct_absorption_at_10_per_μm_eV": 5.61, "direct_absorption_at_589_nm_per_μm": 0, "efficiency_of_an_ideal_solar_cell_0.5_μm_thick_by_direct_absorption_percent": 1.7}, "structure": {"cell": {"a": 4.93, "c": 16.355}, "sites": [["Sc", "3a", 0, 0, 0], ["Am", "3b", 0, 0, 0.5], ["B", "6c", 0, 0, 0.2576], ["O", "18f", 0.0322, 0.2938, 0.7441]], "relaxed_in": "r²SCAN", "starting_structure": "a guess, made by putting other elements into another crystal's structure, with its cell estimated from like compounds, by learned potentials and a fit to DFT's volumes"}, "ground_state": {"method": "r²SCAN", "program": "dft", "energy_above_hull_meV_per_atom": 23, "magnetic_order": "ferromagnetic", "kind_of_order_is_decided_in_this_method": false}, "notes_on_the_results": {"notes": ["Every transition is moved up by 2.64 eV, which makes the least direct gap 3.23 eV, as in HSE06. The band gap in HSE06 is 3.14 eV, and without phonons nothing is absorbed between the two.", "The transition across r²SCAN's least direct gap, at the zone-boundary point k = (0.5, 0, 0.5), is forbidden or nearly so: its Kane energy 2|p|²/m is under 0.01 eV. No transition at that point up to 3.0 eV higher has a mean Kane energy of 1 eV.", "Some polarisation reaches 1 per μm at 3.26 eV, and at 3.39 eV all of them do, a spread of 0.13 eV. By axis, it is first reached at 3.29 eV across c and 3.27 eV along c.", "Up to 10 eV, the mean ε₂, smoothed by 0.1 eV, has 5 peaks, of which the lowest in energy and the most prominent are 0.27 at 3.4 eV, 0.71 at 5.7 eV, 0.81 at 6.4 eV and 2.5 at 8.8 eV.", "Sunlight (AM1.5G) offers 1.2 mA/cm² above the band gap of 3.14 eV, of which a film 500 nm thick on a mirror, with no reflection at its front, absorbs 0.7 by direct transitions. With only the radiative loss of a perfect absorber with that gap, a film's efficiency would be 1.7%. That is as uncertain as the absorption near the edge.", "The shift exceeds the gap that it corrects, so the strength of the absorption near the edge is uncertain. Where that absorption is strong, the index is uncertain too, even at long wavelengths. In a magnet one shift for all transitions is crude, and those within an ion's own shell, which colour many such crystals, are missing. Its magnetic order, with its orbitals, has less symmetry than the given structure, and so adds to any difference between polarisations. Domains, or warmth, would average that part out. With Am, spin–orbit coupling could lower the edge by anything from almost nothing to about 1.2 eV, and no value from this spectrum is corrected for that. If p, d or f levels of Am form a band edge, spin–orbit coupling mixes them, which can brighten a weak or forbidden transition, though not one that parity forbids, and can shrink the spread between polarisations. r²SCAN misplaces the f levels of Am, so the transitions from or to them are unreliable.", "The order of its spins splits polarisations that the given structure makes alike, so the spread of the onsets is unsure, and the birefringence may owe something to that order.", "The remaining notes are on the crystal's structure and ground state.", "The magnetic order is undecided, since the lowest states are too close to rank with confidence.", "A distortion to a lower symmetry strains the crystal by up to 1.3% and shifts atoms by up to 0.02 Å, which is averaged out in the structure that is given."]}, "run_times": {"this_property": ["HSE06 single point with band energies, 2 runs (10 atoms, 80 k-points, bands at 6 k-points, spin-polarised): 2.8 to 3.2 min each on 16 vCPUs (Intel Xeon).", "PBEsol+U single point, 2 runs (10 atoms, 3×3×3 k-mesh, spin-polarised): 10 to 17 s each on 4 vCPUs (Intel Xeon).", "PBEsol+U search for the lowest filling of the orbitals (10 atoms, 3×3×3 k-mesh, spin-polarised, light settings): 43 s on 4 vCPUs (Intel Xeon).", "r²SCAN single point with independent-particle optics, 2 runs (10 atoms, 360 k-points, spin-polarised): 64 s (1 k-point for the optics, 31 empty bands) and 7.2 min (45 empty bands, k·p interpolation between the k-points) on 16 vCPUs (Intel Xeon).", "Together these used 3.9 vCPU-hours."]}}